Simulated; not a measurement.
{"formula": "YPaN2Te", "space_group": "I4mm", "property": "electric field gradients and quadrupole couplings", "method": {"name": "r²SCAN", "program": "dft", "known_error": "In our tests on 74 crystals, 83 quadrupole couplings of various elements lay typically 10% from the measured ones, and within 25% four times in five, though small ones can be far off."}, "notes": ["The gradients are for atoms at rest. Vzz is the tensor's principal value of largest size. A coupling is the size of eQVzz/h, for the isotope's tabulated quadrupole moment Q (Stone, IAEA, INDC(NDS)-0833, 2021). The gradients are calculated with harder PAW data than usual, which can change the gradients at elements other than Pa by about a tenth.", "Spin–orbit coupling is left out, which can move the gradients at and beside Pa and Te. In our tests it moved some heavy elements' by next to nothing, and Bi's in Bi₂Se₃ by over half.", "The remaining notes are on the crystal's structure and ground state.", "Few compounds of Pa have been made, so a missing competing phase is likelier than usual.", "The gap in r²SCAN is typically 20 to 30% too narrow, by our tests.", "With spin–orbit coupling a gap in r²SCAN is usually too narrow, so it needn't be nearer the real one than the gap without."], "structure": {"cell": {"a": 3.975, "c": 12.541}, "sites": [["Y", "2a", 0, 0, 0], ["Pa", "2a", 0, 0, 0.3318], ["N", "4b", 0, 0.5, 0.4058], ["Te", "2a", 0, 0, 0.6624]], "relaxed_in": "r²SCAN", "starting_structure": "a calculated one from the Alexandria database"}, "values": {"sites": {"Y": {"Vzz_1e21_V_per_m2": 6.57, "asymmetry": 0.0}, "Pa": {"Vzz_1e21_V_per_m2": 52.6, "asymmetry": 0.0, "Vzz_axis": "along c"}, "N": {"Vzz_1e21_V_per_m2": 1.29, "asymmetry": 0.75, "isotope": "14N", "quadrupole_coupling_size_MHz": 0.635, "highest_NQR_line_MHz": 0.595}, "Te": {"Vzz_1e21_V_per_m2": -1.04, "asymmetry": 0.0}}}, "ground_state": {"method": "r²SCAN", "program": "dft", "energy_above_hull_meV_per_atom": 0, "magnetic_order": "none"}, "run_times": {"this_property": ["r²SCAN single point with electric field gradients (5 atoms, 400 k-points, 800 eV cutoff): 42 s on 4 vCPUs (Intel Xeon)."]}}